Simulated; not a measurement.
{"formula": "CsNaGeF6", "space_group": "Pbcm", "property": "electric field gradients and quadrupole couplings", "method": {"name": "r²SCAN", "program": "dft", "known_error": "In our tests on 74 crystals, 83 quadrupole couplings of various elements lay typically 10% from the measured ones, and within 25% four times in five, though small ones can be far off."}, "notes": ["The gradients are for atoms at rest. Vzz is the tensor's principal value of largest size. A coupling is the size of eQVzz/h, for the isotope's tabulated quadrupole moment Q (Stone, IAEA, INDC(NDS)-0833, 2021). A site's number counts its element's sites in the structure's order.", "The remaining notes are on the crystal's structure and ground state.", "The gap of a halide in r²SCAN is typically 25 to 35% too narrow, by our tests."], "caution": "Some of these results are doubtful; see the notes after them.", "structure": {"cell": {"a": 6.487, "b": 10.817, "c": 8.219}, "sites": [["Cs", "4c", 0.1683, 0.25, 0], ["Na", "4d", 0.2973, 0.5696, 0.25], ["Ge", "4d", 0.2705, 0.9221, 0.25], ["F", "4d", -0.0036, 0.4704, 0.25], ["F", "4d", 0.1862, 0.7631, 0.25], ["F", "4d", 0.3538, 0.0824, 0.25], ["F", "4d", 0.4611, 0.3765, 0.25], ["F", "8e", 0.2681, 0.5768, 0.5313]], "relaxed_in": "r²SCAN", "starting_structure": "a calculated one from the Materials Cloud three-dimensional crystals database, as copied in the data set Massive Atomic Diversity"}, "values": {"sites": {"Cs": {"Vzz_1e21_V_per_m2": 2.28, "asymmetry": 0.96, "isotope": "133Cs", "quadrupole_coupling_size_MHz": 0.189, "highest_NQR_line_MHz": 0.036}, "Na": {"Vzz_1e21_V_per_m2": 0.32, "asymmetry": 0.94, "Vzz_axis": "along c (towards a neighbouring F)", "isotope": "23Na", "quadrupole_coupling_size_MHz": 0.808, "highest_NQR_line_MHz": 0.46}, "Ge": {"Vzz_1e21_V_per_m2": -1.66, "asymmetry": 0.57, "isotope": "73Ge", "quadrupole_coupling_size_MHz": 7.85, "highest_NQR_line_MHz": 1.27}, "F1": {"Vzz_1e21_V_per_m2": 13.3, "asymmetry": 0.11}, "F2": {"Vzz_1e21_V_per_m2": 13.3, "asymmetry": 0.1}, "F3": {"Vzz_1e21_V_per_m2": 12.6, "asymmetry": 0.12}, "F4": {"Vzz_1e21_V_per_m2": 13.2, "asymmetry": 0.1}, "F5": {"Vzz_1e21_V_per_m2": 14.3, "asymmetry": 0.02}}}, "ground_state": {"method": "r²SCAN", "program": "dft", "energy_above_hull_meV_per_atom": 1, "magnetic_order": "none"}, "notes_on_the_results": {"notes": ["Where the asymmetry is near 1, Vzz's sign and axis say little."]}, "run_times": {"this_property": ["r²SCAN single point with electric field gradients (36 atoms, 72 k-points): 12 s on 16 vCPUs (AMD EPYC)."]}}